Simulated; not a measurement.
{"formula": "Na2Mo2O5(SeO3)2", "space_group": "C2/c", "property": "orbital make-up of the electronic states", "method": {"name": "r²SCAN, with Löwdin's projections of the states", "program": "our DFT code", "known_error": "In our tests on 61 crystals, our DFT code and VASP agreed within 0.05 eV on a centre and 1 point on a share nine times in ten, but another choice of orbitals often changes a share by 10 to 60% of itself, and typically moves a centre by 0.1 eV, or by 0.3 for an early metal's d and 0.7 for a metal's p."}, "notes": ["Our DFT code projects the states on free atoms' orbitals, made orthogonal by Löwdin's method, and our own script averages over energy, so counts and shares are approximate.", "A shell's centre is the mean energy of the middle 80% of its filled states, over all its element's atoms, and its marks are the means around their 10% and 90% points. Its count includes its share of the bonds, so a formally empty shell has one too.", "What a shell has below the lowest energy that is counted, as in the 2s bands of N, O and F, is left out, so its count can be short.", "Energies are from the valence-band top, and states are counted down to −12 eV. A shell may have gaps between its marks, so its centre is a mean and needn't be a level. Weight in a distant band can pull a mark far out, and the centre too.", "The shares of the highest filled and the lowest empty state are means over any states that are degenerate with them. Those within 0.3 eV can differ, since a flatter band nearby can outweigh that state.", "The rest of the states lies in shells that aren't named, such as most elements' outer s, or in no orbital, as between the atoms. Most metals' empty p shells aren't projected on, so their neighbours' counts and shares take in part of that weight.", "These states are calculated without spin–orbit coupling, which would split Se 4p.", "The remaining notes are on the crystal's structure and ground state.", "The gap in r²SCAN is typically 20 to 30% too narrow, by our tests."], "structure": {"cell": {"a": 16.55, "b": 6.474, "c": 9.413, "beta": 114.66}, "sites": [["Na", "4c", 0.25, 0.25, 0], ["Na", "4e", 0, 0.7416, 0.25], ["Mo", "8f", 0.1019, 0.2189, 0.2245], ["Se", "8f", 0.1675, 0.2545, 0.6107], ["O", "4e", 0, 0.1202, 0.25], ["O", "8f", 0.0566, 0.2631, 0.0279], ["O", "8f", 0.1072, 0.4602, 0.306], ["O", "8f", 0.1222, 0.1062, 0.7077], ["O", "8f", 0.1776, 0.0969, 0.4763], ["O", "8f", 0.2263, 0.2403, 0.2363]], "relaxed_in": "r²SCAN", "starting_structure": "a calculated one from the Materials Project"}, "values": {"filled_shells": {"Mo 4d": {"electrons_per_atom": 3.4, "centre_eV": -4.14, "lower_mark_eV": -5.9, "upper_mark_eV": -2.6}, "Se 4p": {"electrons_per_atom": 2.1, "centre_eV": -4.65, "lower_mark_eV": -6.2, "upper_mark_eV": -1.0}, "O 2p": {"electrons_per_atom": 4.8, "centre_eV": -2.51, "lower_mark_eV": -5.6, "upper_mark_eV": -0.7}}, "shares_within_0.3_eV_of_the_valence_band_top_percent": {"O 2p": 77, "Se 4p": 11, "Mo 4d": 1, "the rest": 11}, "shares_within_0.3_eV_of_the_conduction_band_bottom_percent": {"Mo 4d": 61, "O 2p": 31, "Se 4p": 2, "the rest": 6}, "shares_of_the_highest_filled_state_percent": {"O 2p": 77, "Se 4p": 11, "the rest": 12}, "shares_of_the_lowest_empty_state_percent": {"Mo 4d": 60, "O 2p": 29, "Se 4p": 3, "the rest": 7}}, "ground_state": {"method": "r²SCAN", "program": "our DFT code", "energy_above_hull_meV_per_atom": 0, "magnetic_order": "none"}, "run_times": {"this_property": ["Our DFT code, r²SCAN single point with density of states (34 atoms, 75 k-points, 700-point k-mesh for the density of states): 2.2 min on 16 vCPUs (AMD EPYC)."]}}